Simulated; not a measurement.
{"formula": "Sb4As2Se3", "space_group": "C2/m", "property": "Mössbauer parameters", "of": {"nucleus": "121Sb"}, "method": {"name": "r²SCAN+rVV10", "program": "dft", "known_error": "In our tests its isomer shifts missed 16 measured ones by 0.5 mm/s on average, and its quadrupole couplings missed 83 measured ones of various elements, three of them Sb's, by 10% in the median."}, "notes": ["The parameters are for atoms at rest. Velocities are for the γ ray of 37.13 keV. The coupling is eQVzz, for the ground level's tabulated quadrupole moment Q of −543 mb (Stone, IAEA, INDC(NDS)-0833, 2021). A site's number counts its element's sites in the structure's order.", "The isomer shift is against InSb, from the density at the nucleus by a straight line that is fitted to the measured shifts of 16 sites. In our tests that line put InSb itself at +0.47 mm/s, and not at zero. How well it ranks similar crystals hasn't been tested.", "Spin–orbit coupling is left out, which can move the gradients at and beside Sb. In our tests it moved some heavy elements' by next to nothing, and Bi's in Bi₂Se₃ by over half."], "caution": "The crystal's structure or ground state is in some doubt; see the notes after the results.", "structure": {"cell": {"a": 14.017, "b": 3.977, "c": 10.52, "beta": 121.88}, "sites": [["Sb", "4i", 0.184, 0, 0.32], ["Sb", "4i", 0.3969, 0, 0.1053], ["As", "4i", 0.4042, 0, 0.5988], ["Se", "2a", 0, 0, 0], ["Se", "4i", 0.1896, 0, 0.8053]], "relaxed_in": "r²SCAN+rVV10", "starting_structure": "a calculated one from the Alexandria database"}, "values": {"sites": {"Sb1": {"isomer_shift_mm_per_s": -4.29, "quadrupole_coupling_mm_per_s": -8.14, "Vzz_1e21_V_per_m2": 18.6, "asymmetry": 0.63, "Vzz_axis": "along its bonds to As and Se"}, "Sb2": {"isomer_shift_mm_per_s": -6.51, "quadrupole_coupling_mm_per_s": 1.99, "Vzz_1e21_V_per_m2": -4.53, "asymmetry": 0.26, "Vzz_axis": "along its bonds to As and Se"}}, "mean_isomer_shift_mm_per_s": -5.4}, "ground_state": {"method": "r²SCAN+rVV10", "program": "dft", "energy_above_hull_meV_per_atom": 76, "magnetic_order": "none"}, "notes_on_the_results": {"notes": ["By Löwdin's projections, Sb1's valence shell holds 1.83 s and 2.78 p electrons, of which the p orbital along the axis of Vzz holds 0.85 electrons, and the two across it 0.97 each on average; Sb2's valence shell holds 1.90 s and 2.54 p electrons, of which the p orbital along the axis of Vzz holds 0.88 electrons, and the two across it 0.83 each on average. These counts move charge from anions to cations, so they compare only between sites with like neighbours, and to about 0.03 electron. In our tests an imbalance of under 0.2 electron followed the gradient poorly. In a few test crystals an s electron was worth about −19 mm/s of shift, and a p electron +1.", "The remaining notes are on the crystal's structure and ground state.", "The crystal's relaxation moved far from the starting structure.", "The ground state's bands, in r²SCAN+rVV10, touch or overlap only slightly, and that functional can close a real gap."]}, "run_times": {"this_property": ["r²SCAN+rVV10 single point with electric field gradients, 2 runs (9 atoms): 22 s (800 k-points) and 38 s (1,701 k-points) on 16 vCPUs (AMD EPYC).", "r²SCAN+rVV10 single point (9 atoms, 400 k-points): 17 s on 16 vCPUs (AMD EPYC).", "Together these used 21 vCPU-minutes."]}}